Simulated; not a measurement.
{"formula": "CaRuRhGe2", "space_group": "I-4m2", "property": "electric field gradients and quadrupole couplings", "method": {"name": "r²SCAN", "program": "dft", "known_error": "In our tests on 74 crystals, 83 quadrupole couplings of various elements lay typically 10% from the measured ones, and within 25% four times in five, though small ones can be far off."}, "notes": ["The gradients are for atoms at rest. Vzz is the tensor's principal value of largest size. A coupling is the size of eQVzz/h, for the isotope's tabulated quadrupole moment Q (Stone, IAEA, INDC(NDS)-0833, 2021)."], "caution": "Some of these results are doubtful; see the notes after them.", "structure": {"cell": {"a": 4.209, "c": 10.144}, "sites": [["Ca", "2a", 0, 0, 0], ["Ru", "2c", 0, 0.5, 0.25], ["Rh", "2d", 0, 0.5, 0.75], ["Ge", "4e", 0, 0, 0.3691]], "relaxed_in": "r²SCAN", "starting_structure": "a calculated one from the Open Quantum Materials Database"}, "values": {"sites": {"Ca": {"Vzz_1e21_V_per_m2": -2.81, "asymmetry": 0.0, "Vzz_axis": "along c", "isotope": "43Ca", "quadrupole_coupling_size_MHz": 2.77, "highest_NQR_line_MHz": 0.594}, "Ru": {"Vzz_1e21_V_per_m2": 2.12, "asymmetry": 0.0, "isotope": "101Ru", "quadrupole_coupling_size_MHz": 23.6, "highest_NQR_line_MHz": 7.07}, "Rh": {"Vzz_1e21_V_per_m2": 4.0, "asymmetry": 0.0}, "Ge": {"Vzz_1e21_V_per_m2": 6.66, "asymmetry": 0.66, "isotope": "73Ge", "quadrupole_coupling_size_MHz": 31.6, "highest_NQR_line_MHz": 5.07}}}, "ground_state": {"method": "r²SCAN", "program": "dft", "energy_above_hull_meV_per_atom": 0, "magnetic_order": "none"}, "notes_on_the_results": {"notes": ["At Ru, Rh and Ge, a coarser mesh of k-points may change the gradient by up to a quarter, or by 0.04 × 10²¹ V/m² where it is small."]}, "run_times": {"this_property": ["r²SCAN single point with electric field gradients, 2 runs (5 atoms): 24 s (2,025 k-points) and 42 s (4,608 k-points) on 4 vCPUs (AMD EPYC)."]}}